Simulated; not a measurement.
{"formula": "MgCrO4", "space_group": "C2/m", "property": "surface energy and band edges", "of": {"face": "(0 0 1)", "terminations": ["O, with Cr at 1.60 Å beneath it as cut", "2 O, with Mg at 0.31 Å beneath it as cut"]}, "method": {"name": "r²SCAN on a slab, with HSE06 for the band edges that are marked so", "program": "dft", "known_error": "In our tests on ten faces, ionisation energies were on average 0.4 eV off in HSE06 and 0.8 in r²SCAN, and up to 1.1 and 1.7 too low (MgO), and seven faces' affinities 0.3 and 0.4 eV off on average, and up to 0.9 and 1.2; the surface energy is untested."}, "notes": ["The band edges are the crystal's own, and leave out the face's states in the gap, which either side may hold.", "The cut isn't flat, but goes round some atoms.", "The cut breaks 8.8 Mg–O (2.02 to 2.14 Å) bonds per nm², for the two new faces together.", "The slab's two sides differ, so its energy and stress are their means, and any pair of numbers is in the order of the terminations.", "The slab is bare and stoichiometric. A learned potential (PET-OMat) chose its cut and starting positions, from which r²SCAN relaxed it, with its middle held. A reconstruction may have been missed.", "The remaining notes are on the crystal's structure and ground state.", "A real form can lie above another if it is made at high pressure or temperature. DFT can also misrank two forms, as r²SCAN puts rutile above anatase, and hcp Co above bcc.", "In a chromate or an alkali metal's vanadate, the gap in r²SCAN can be too wide, as four were by 15 to 23% in our tests."], "structure": {"cell": {"a": 9.92, "b": 9.125, "c": 6.743, "beta": 103.89}, "sites": [["Mg", "4g", 0, 0.1806, 0], ["Mg", "4i", 0.2043, 0, 0.3641], ["Cr", "4h", 0, 0.2551, 0.5], ["Cr", "4i", 0.2754, 0, 0.9108], ["O", "4i", 0.143, 0, 0.0373], ["O", "4i", 0.2135, 0, 0.6667], ["O", "8j", 0.0441, 0.1556, 0.3167], ["O", "8j", 0.133, 0.3533, 0.6038], ["O", "8j", 0.136, 0.3524, 0.0233]], "relaxed_in": "r²SCAN", "starting_structure": "a calculated one from the Materials Project", "slab": {"atoms": 72, "thickness_A": 19.6, "surface_cell": {"a": 6.74, "b": 6.74, "gamma": 94.8}}}, "values": {"mean_surface_energy_J_per_m2": 0.44, "ionisation_energy_eV": [8.27, 7.69], "electron_affinity_eV": [5.63, 5.05], "ionisation_energy_hse06_eV": [9.02, 8.45], "electron_affinity_hse06_eV": [5.24, 4.67], "filled_surface_states_above_valence_top_eV": 0.37, "mean_tensile_surface_stress_averaged_over_directions_N_per_m": 1.3, "outer_atoms_move_out_from_slab_middle_A": [{"O": 0.05}, {"O": -0.08}]}, "ground_state": {"method": "r²SCAN", "program": "dft", "energy_above_hull_meV_per_atom": 14, "magnetic_order": "none"}, "notes_on_the_results": {"notes": ["The remaining notes are on the crystal's structure and ground state.", "The crystal lies 14 meV per atom above another structure of this formula, one from the Materials Project in space group Cmcm."]}, "run_times": {"this_property": ["The learned potential PET-OMat, first guess at the structure, which DFT may not use (24 atoms): 10 s on 4 vCPUs (Intel Xeon).", "The learned potential PET-OMat, screening and relaxations of candidate slabs, 4 runs: from 2.1 min (at most 128 atoms, 1 face) to 14 min (at most 128 atoms, 12 faces) on 16 vCPUs, summing to 27 min.", "r²SCAN relaxation in a fixed cell, 3 runs (cell with vacuum): from 3 s (48 atoms, 9 k-points, 4 steps) to 4 s (48 atoms, 9 k-points, 6 steps) on one H100 GPU, summing to 11 s.", "r²SCAN relaxation in a fixed cell (48 atoms, 9 k-points, cell with vacuum, 5 steps): 58 s on 4 vCPUs (AMD EPYC 9R45).", "r²SCAN single point, 6 runs: from 16 s (24 atoms, 36 k-points) to 66 s (48 atoms, 9 k-points, cell with vacuum) on 4 vCPUs, summing to 3.8 min.", "r²SCAN single point (72 atoms, 9 k-points, cell with vacuum): 3 s on one H100 GPU.", "r²SCAN relaxation in a fixed cell, 4 runs (cell with vacuum): from 17 s (72 atoms, 9 k-points, 4 steps) to 34 s (72 atoms, 9 k-points, 5 steps) on 16 vCPUs, summing to 99 s.", "r²SCAN single point, 6 runs (cell with vacuum): from 10 s (72 atoms, 4 k-points) to 50 s (120 atoms, 9 k-points) on 16 vCPUs, summing to 1.9 min.", "r²SCAN single point, 3 runs (48 atoms, 4 k-points, cell with vacuum): 35 to 47 s each on 4 vCPUs (Intel Xeon), summing to 2.1 min.", "r²SCAN single point with band energies, 4 runs (9 k-points, cell with vacuum): from 50 s (72 atoms, bands at 13 k-points) to 2.5 min (120 atoms, bands at 17 k-points) on 16 vCPUs (Intel Xeon), summing to 6.2 min.", "r²SCAN single point with band energies, 2 runs (24 atoms, bands at 1 k-point): 9 s (3×3×3 k-mesh) and 12 s (45 k-points) on 4 vCPUs (Intel Xeon).", "HSE06 single point with band energies (24 atoms, 45 k-points, bands at 4 k-points): 65 s on 16 vCPUs (Intel Xeon).", "HSE06 single point, 4 runs (4 k-points, cell with vacuum): from 20 s to 96 s (both of those: 48 atoms) on 16 vCPUs, summing to 3.6 min.", "Together these used 12 vCPU-hours and 14 s of an H100.", "These runs were for 4 cuts of its faces together."]}}